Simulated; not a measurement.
{"fragment": "AlH2(N(CH3)2)", "formula": "AlC2H8N", "face": "Al₃Sc(111)", "about": "Part of a network of reactions for the thermal atomic layer deposition of Al3Sc on itself. The slab was cut from the crystal at rev-vdW-DF2's lattice (a = 4.094 Å), and is 7.3 Å thick, with its lowest 50% of atoms held and Al and Sc outermost. In rev-vdW-DF2 it had the lowest surface energy of 9 endings of 5 low-index faces that aren't polar, each in its smallest cell, at chemical potentials midway between those of the film's equilibria with its two neighbouring solids. In rev-vdW-DF2's tests of this slab with Cl, CO and an adatom, a finer k-mesh than the energies' moved an energy of adsorption by up to 0.03 eV (2.3%), a wider cell (where the site was the same) by 0.04 eV (2.8%), and more held layers by 0.11 eV (7.6%), where the percentages are of those energies' mean size.", "method": "Plane-wave PAW DFT. rev-vdW-DF2 made the structures and vibrations, from starts that learned potentials proposed, and r²SCAN+rVV10, optB88-vdW and RPBE are single points on those structures. optB88-vdW is close kin to rev-vdW-DF2, so their agreement shows little, and RPBE has no dispersion, so it binds large fragments too weakly. A star marks what is adsorbed. Each fragment is alone in its cell on a clean face, where a film that grows is crowded and rough. Energies are electronic, with no zero-point energy unless they say so. The slab is Al48Sc16, with its lowest 32 atoms held, in a cell of 1.16 nm² by 25 Å, with a dipole correction. Its k-mesh is 2×2 shifted for structures and 3×3 shifted for energies, which are extrapolated from a Gaussian smearing of 0.2 eV. Each energy had a search for lower electronic states. rev-vdW-DF2's also tested for a magnet, and the other methods have spin only where it found one. Free molecules and solids were relaxed in rev-vdW-DF2 too, in cells and meshes of their own, and each method has one cutoff for them and the slab. Atoms count as bonded within 1.22 times the sum of their covalent radii plus 0.1 Å, and hollows of different stacking aren't told apart. Wavenumbers are with the slab held still, so by the reduced mass the stretch of a bond to one of its atoms is too low, by up to about half where that atom is much the lighter.", "search": "The learned potential PET-MAD relaxed 112 starts, which were made by docking it at random sites. It then tried 64 changes to the lowest. Another learned potential relaxed 144 more starts. DFT relaxed 5 of the proposed structures.", "known_errors": ["Against 9 binding energies of H, O and small molecules on Ru, Rh and Ir, derived from measurements, the mean absolute error was 0.33 eV (29% of the mean size) in rev-vdW-DF2, 0.49 (43%) in r²SCAN+rVV10, 0.33 (29%) in optB88-vdW and 0.29 (25%) in RPBE. In rev-vdW-DF2, all of them were too strong. RPBE's error is mostly that of NH₃ and two alkanes, which it binds too weakly or not at all. In rev-vdW-DF2, 7 differences between them of over 0.2 eV (0.61 on average) were 25% off, and 100% had the right sign. So rev-vdW-DF2 missed our pass mark (0.2 eV and 25%, with differences under 50% off and 85% right in sign). Trends between faces are barely tested. No measured case had a halogen, a precursor or a large ligand, or was on Mo or a compound.", "In all 26 whole reactions that were checked against tabulated enthalpies (of metal halides, carbonyls and RuO₄), all four methods put the way from the gaseous precursor to the film too far uphill, by a mean 1.6 to 1.9 eV a molecule (47% to 57% of the mean size). Their spread doesn't show this error, and how it's shared among the steps is unknown.", "A random 75 early fragments were searched again, about three times as hard and from another seed. In rev-vdW-DF2 that found a state over 0.1 eV lower (3% of a mean formation energy) in 6 of them, by at most 0.8 eV. The larger ones among them had had about 50 to 65 starts on PET-MAD, where later ones have 112."], "first_starts_that_became_something_else_on_PET-MAD": {"AlH(N(CH3)2)* + H*": 17, "Al(N(CH3)2)* + 2 H*": 1}, "adsorption_energy_eV": {"reaction": "AlH2(N(CH3)2)(g) → AlH2(N(CH3)2)*", "rev-vdW-DF2": -2.04, "r²SCAN+rVV10": -2.19, "optB88-vdW": -2.07, "RPBE": -1.1, "range": "1.09 eV, 59% of their mean size (0.15 eV without RPBE)", "signs": "agree"}, "formation_energy_eV": {"reaction": "Al(solid) + 2 CH4(g) + NH3(g) → AlH2(N(CH3)2)* + 1.5 H2(g)", "rev-vdW-DF2": 0.33, "r²SCAN+rVV10": 0.56, "optB88-vdW": 0.09, "RPBE": 1.67, "range": "1.58 eV, 238% of their mean size (0.47 eV without RPBE)", "signs": "agree"}, "desorption": {"about": "Whole, by detailed balance with an ideal gas, assuming that every collision sticks with no barrier, on 15 sites a nm². It may react sooner. The adsorbate's atoms vibrate harmonically on a rigid slab, with imaginary modes and those under 50 cm⁻¹ raised to that, which understates the entropy of what is loosely bound.", "°C": [200, 300, 400], "rev-vdW-DF2_zero_point_change_on_adsorbing_eV": 0.05, "free_energy_of_adsorption_at_10_Pa_eV": {"rev-vdW-DF2": [-0.65, -0.37, -0.1], "r²SCAN+rVV10": [-0.8, -0.52, -0.25], "optB88-vdW": [-0.68, -0.4, -0.13], "RPBE": [0.29, 0.56, 0.84]}, "log10_rate_constant_per_s": {"rev-vdW-DF2": [-3.0, 0.6, 3.2], "r²SCAN+rVV10": [-4.5, -0.7, 2.0], "optB88-vdW": [-3.3, 0.4, 2.9], "RPBE": [7.0, 8.9, 10.2], "range": [11.5, 9.6, 8.2], "range_without_RPBE": [1.5, 1.3, 1.2]}}, "in_rev-vdW-DF2": {"bonded": "Al to 2 Al and 1 Sc; N to 1 Al; H to 1 Sc", "bonds_to_the_slab_Å": {"Al1–Al(s)": [2.72, 2.9], "Al1–Sc(s)": [2.85], "N6–Al(s)": [2.05], "H12–Sc(s)": [2.03]}, "own_bonds_Å": {"Al1–N6": 1.96, "C2–N6": 1.48, "N6–C7": 1.48, "Al1–H11": 1.6, "Al1–H12": 1.67}, "bader_charge_e": -0.55, "bader_charges_e": {"Al1": 1.82, "C2": 0.29, "N6": -1.5, "C7": 0.29}, "work_function_eV": {"clean": 4.43, "with_it": 4.17}, "d_band_centre_of_the_bonded_atoms_when_clean_eV": 1.95, "largest_move_of_a_slab_atom_Å": 0.41, "wavenumbers_cm-1": "78 92 117 179 192 227 247 255 274 302 404 440 504 552 600 887 1017 1061 1076 1092 1135 1201 1382 1408 1417 1434 1435 1449 1535 1841 2887 2891 2943 2947 2987 2992", "poses_and_their_eV_above_it_on_the_structures_mesh": [["Al to 2 Al and 1 Sc; N to 1 Al; H to 1 Sc", 0.0], ["Al to 2 Al and 1 Sc; N to 1 Al; H to 1 Sc", 0.02], ["Al to 2 Al and 1 Sc; N to 1 Sc; H to 1 Al", 0.26]], "structure_Å": "Al1 0.00 0.00 2.22; C2 2.73 0.24 3.11; H3 2.47 0.12 4.17; H4 3.70 0.75 3.04; H5 2.84 -0.76 2.67; N6 1.68 1.00 2.40; C7 1.51 2.30 3.10; H8 0.71 2.89 2.63; H9 1.26 2.14 4.16; H10 2.45 2.89 3.05; H11 -0.30 -0.87 3.52; H12 -1.05 1.24 1.82; Sc(s) -1.05 1.08 -0.20; Al(s) 1.93 1.13 0.38; Al(s) 0.43 -1.41 -0.07"}, "run_times": ["a search for a fragment's poses with the learned potential PET-MAD (76 atoms): 540 s on 16 vCPUs (AMD EPYC).", "relaxations with a learned potential, and not DFT (76 atoms): 26 s on one shared H100.", "rev-vdW-DF2 relaxation of a slab, 6 runs (64 to 76 atoms): 17 to 94 s each on 16 vCPUs (AMD EPYC).", "rev-vdW-DF2 single point on a slab, with a search for lower electronic states, 3 runs (64 to 76 atoms): 14 to 197 s each on 16 vCPUs (AMD EPYC).", "r²SCAN+rVV10 single point on a slab, with a search for lower electronic states, 2 runs (64 to 76 atoms): 59 to 65 s each on 16 vCPUs (AMD EPYC).", "optB88-vdW single point on a slab, with a search for lower electronic states, 2 runs (64 to 76 atoms): 23 to 33 s each on 16 vCPUs (AMD EPYC).", "RPBE single point on a slab, with a search for lower electronic states, 2 runs (64 to 76 atoms): 12 to 24 s each on 16 vCPUs (AMD EPYC).", "rev-vdW-DF2 force constants of an adsorbate by finite differences in the DFT code, 2 runs (76 atoms): 258 to 445 s each on 16 vCPUs (AMD EPYC)."]}